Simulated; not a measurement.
{"formula": "K2Mn3V2O8(CO3)", "space_group": "P6_3/m", "property": "band gap", "method": {"name": "HSE06, without phonons or spin–orbit coupling", "program": "dft", "known_error": "In our tests on 44 magnetic insulators of 3d metals, HSE06 missed the measured gap, mostly an edge of absorption, by 0.7 eV on average, and was usually too wide."}, "notes": ["Excitations within a partly filled d shell can absorb light far below this gap.", "The remaining notes are on the crystal's structure and ground state.", "r²SCAN+U can choose the wrong magnetic order, or give one to a crystal that really has none."], "caution": "The crystal's structure or ground state is in some doubt; see the notes after the results.", "values": {"band_gap_eV": 3.34, "gap_type": "direct", "valence_top_at": "H", "conduction_bottom_at": "H", "least_direct_gap_eV": 3.34, "sizes_of_the_largest_moments_within_atomic_spheres_μB": {"Mn": 4.19}}, "structure": {"cell": {"a": 5.187, "c": 22.362}, "sites": [["K", "4f", "1/3", "2/3", 0.6583], ["Mn", "2a", 0, 0, 0.25], ["Mn", "4f", "1/3", "2/3", 0.004], ["V", "4e", 0, 0, 0.08], ["C", "2c", "1/3", "2/3", 0.25], ["O", "4e", 0, 0, 0.1556], ["O", "6h", 0.0667, 0.4427, 0.25], ["O", "12i", 0.0101, 0.6893, 0.5548]], "relaxed_in": "r²SCAN+U (U = 1.7 eV on Mn and 1 eV on V)", "starting_structure": "a measured one from the Crystallography Open Database"}, "ground_state": {"method": "r²SCAN+U", "program": "dft", "energy_above_hull_meV_per_atom": 0, "band_gap_eV": 2.36, "magnetic_order": "antiferromagnetic", "kind_of_order_is_decided_in_this_method": false}, "notes_on_the_results": {"notes": ["The conduction bands are as low at L, to within 0.01 eV.", "The remaining notes are on the crystal's structure and ground state.", "The magnetic order is undecided, since the lowest states are too close to rank with confidence.", "The gap depends on the order: in r²SCAN+U and on the same k-points, another state, with a net moment of 5.0 μB per formula unit, has a gap that is 0.06 eV narrower."]}, "run_times": {"this_property": ["HSE06 single point with band energies (38 atoms, 16 k-points, bands at 4 k-points, spin-polarised): 73 s on 32 vCPUs (AMD EPYC)."]}}